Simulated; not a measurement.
{"formula": "KNa2FeO3", "space_group": "Pnma", "property": "Bader charges", "method": {"name": "r²SCAN+U (U = 2.5 eV on Fe), with Bader's analysis of the density", "program": "our DFT code", "known_error": "In our tests on over 100 crystals, our DFT code's and VASP's mean charges of an element differed by 0.01 e in the median, and by about 0.3 e at most, in perchlorates, where our DFT code's match a calculation with all the electrons."}, "notes": ["Sites are numbered by element in the order of the structure's list, and are given only where an element's atoms differ by 0.05 e or more.", "A Bader charge is not an oxidation state: in a salt it's usually smaller, and in an alloy it also counts how the atoms share the space.", "Our own script averages the atoms' charges, and gives any maximum of the density on a bond between two like atoms of a non-metal or metalloid to those atoms.", "The remaining notes are on the crystal's structure and ground state.", "In our tests on oxides, the gap in r²SCAN with a U missed measured ones by 0.5 eV on average, and was about as often too wide as too narrow.", "r²SCAN+U can choose the wrong magnetic order, or give one to a crystal that really has none."], "structure": {"cell": {"a": 6.525, "b": 6.216, "c": 10.149}, "sites": [["K", "4c", 0.1616, 0.25, 0.4649], ["Na", "8d", 0.0104, 0.0088, 0.7691], ["Fe", "4c", 0.1691, 0.25, 0.0106], ["O", "4a", 0, 0, 0], ["O", "4c", 0.282, 0.25, 0.1785], ["O", "4c", 0.3361, 0.25, 0.8624]], "relaxed_in": "r²SCAN+U (U = 2.5 eV on Fe)", "starting_structure": "a measured one from the Crystallography Open Database"}, "values": {"mean_charges_e": {"K": 0.81, "Na": 0.86, "Fe": 1.69, "O": -1.4}, "charges_of_unlike_sites_e": {"O1": -1.37, "O2": -1.42, "O3": -1.42}, "mean_basin_volumes_Å3": {"K": 19.5, "Na": 8.8, "Fe": 9.9, "O": 18.7}}, "ground_state": {"method": "r²SCAN+U", "program": "our DFT code", "energy_above_hull_meV_per_atom": 0, "magnetic_order": "antiferromagnetic"}, "run_times": {"this_property": ["Our DFT code, r²SCAN+U single point with Bader charges (28 atoms, 90 k-points, spin-polarised): 59 s on 16 vCPUs (AMD EPYC)."]}}